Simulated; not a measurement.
{"formula": "YTaO4", "space_group": "P2_1/c", "property": "band gap under pressure", "method": {"name": "r²SCAN, from cells of slightly less and more volume with the shape and atoms relaxed, at 0 K", "program": "dft", "known_error": "In our tests of r²SCAN on nine mostly stiff crystals without moments, the gap's dE/d ln V was on average 1.0 eV from the measured one and its dE/dP 7 meV per GPa, though a soft crystal's error per GPa can be many times that."}, "notes": ["The slopes leave out spin–orbit coupling, which can change them.", "The remaining notes are on the crystal's structure and ground state.", "In a wide-gap oxide of Ti, V, Nb, Ta, Mo or W, the gap in r²SCAN is typically 0 to 15% below the measured edge of absorption, by our tests."], "caution": "Some of these results are doubtful; see the notes after them.", "structure": {"cell": {"a": 7.515, "b": 5.311, "c": 7.542, "beta": 98.26}, "sites": [["Y", "4e", 0.146, 0.2218, 0.3897], ["Ta", "4e", 0.336, 0.7295, 0.1856], ["O", "4e", 0.1112, 0.5127, 0.1705], ["O", "4e", 0.1743, 0.0014, 0.1195], ["O", "4e", 0.3317, 0.6278, 0.9365], ["O", "4e", 0.4336, 0.0976, 0.8097]], "relaxed_in": "r²SCAN", "starting_structure": "a calculated one from the Alexandria database"}, "values": {"gap_slope_with_pressure_meV_per_GPa": 1.4, "gap_slope_with_log_volume_eV": -0.21, "least_direct_gap_slope_with_log_volume_eV": null, "hydrostatic_bulk_modulus_GPa": 146}, "ground_state": {"method": "r²SCAN", "program": "dft", "energy_above_hull_meV_per_atom": 21, "band_gap_eV": 4.32, "band_gap_with_spin_orbit_eV": 4.27, "magnetic_order": "none"}, "notes_on_the_results": {"notes": ["With 2% less and more volume (steps of 0.02 in ln V), and the shape and atoms relaxed, the pressure changes by +3.08 and −2.76 GPa, which is a bulk modulus of 146 GPa. Each 1% of volume changes a by 0.51%, b by 0.27% and c by 0.27%, and the angles too.", "The r²SCAN gap changes by +6 meV when squeezed and by −2 meV when stretched, so dE/d ln V is −0.21 eV and dE/dP is 1.4 meV per GPa. The two sides differ, so that slope is rough.", "The least direct gap changes by +2 meV when squeezed and by −23 meV when stretched. Those make no single slope. The squeezed side alone gives a dE/d ln V of −0.09 eV and the stretched side −1.13, and neither counts as a result.", "Its elastic constants didn't settle whether the structure is mechanically stable, and these results are for it with its symmetry kept.", "A slope of under 1 eV in the volume is within the method's error, so even its sign is unsure.", "The remaining notes are on the crystal's structure and ground state.", "The crystal lies 21 meV per atom above another structure of this formula, a measured one (COD 1535553) in space group P2/c."]}, "run_times": {"this_property": ["r²SCAN relaxation in a fixed cell, 7 runs (24 atoms, 128 k-points): from 24 s (4 steps) to 34 s (6 steps) on 16 vCPUs (AMD EPYC), summing to 3.4 min.", "r²SCAN single point with band energies, 3 runs (24 atoms, 32 k-points): from 9 s (bands at 52 k-points) to 13 s (bands at 62 k-points) on 16 vCPUs (AMD EPYC), summing to 33 s.", "Together these used 63 vCPU-minutes."]}}